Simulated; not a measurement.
{"property": "how strain changes a hop's barrier", "host": "WC-type TaN", "formula": "TaN", "defect": "Cr on a site of Ta paired with a vacancy of Ta", "symbol": "Cr_Ta–v_Ta", "method": "Plane-wave PAW DFT, in a supercell of 96 sites with 5×5×4 k-points, Methfessel–Paxton smearing of 0.2 eV and the defect's own symmetry, at 0 K and without vibrations, dispersion or spin–orbit coupling. The starts are the lowest form and the highest saddle of the lowest path for long-range travel that a search with elastic bands had found in r²SCAN, without strain and with an older build. That path keeps the vacancy within 4.2 Å of the guest. PBEsol relaxed the atoms to 0.005 eV/Å without strain, and to 0.01 at each strain of the series. The saddle, to twice those forces, came from a minimum-mode search on 2×2×2 k-points that tested its curvature and order once but not its ends, and was mostly followed by relaxations across that mode and our own Newton steps along it. r²SCAN and RPBE each moved the atoms again, without strain. Each method has its own lattice and elastic constants, and its cutoff's middle is 510 eV in PBEsol, 570 eV in r²SCAN and 510 eV in RPBE. Each relaxed cell was searched for lower electronic states of that symmetry. A strained one starts from the unstrained structure and magnetic order, so another form may come lower under strain. Dipoles come from the stress less the perfect supercell's, averaged over the defect's own symmetry.", "known_error": "This kind missed its check against measurements. The main methods missed five measured migration volumes, all small and four of them in metals, by 93% of their mean size on average, and one in its sign. PBEsol came within 15% on average of ten activation volumes of diffusion in Cu, Ag, Au and Al, but those are mostly the vacancy's formation. Five interstitials' anisotropies at rest in bcc metals came within 4% on average, though four were measured only as one range. No compound or saddle's anisotropy was checked. The k-mesh suits the barrier and the migration volume, in which its error mostly cancels, but is coarse for each state's own relaxation volume and dipole. ", "definitions": "Strain and stress are positive in tension. The conventional cell's a lies along x and its b in the plane of x and y, and tensors are listed as xx, yy, zz, yz, xz and xy. The elastic dipole is minus the formation energy's slope in the strain, with the atoms' chemical potentials fixed. The relaxation volume is that energy's slope in the pressure, where 1 Å³ is 6.24 meV/GPa. It's the crystal's change of volume at a fixed number of sites. An atom's listed neighbours are only its nearest, and may leave out bonds that are over about a tenth longer. So these volumes and the series leave out the new site that a vacancy's atom may take elsewhere, which its formation volume and enthalpy would include. The barrier is the saddle's energy over the lowest form's, which needn't lie beside it, and leaves out the defect's formation. The migration dipole is the saddle's less the mean over the lowest form's orientations, and a positive migration volume means that pressure raises the barrier. Under biaxial strain the crystal is a film on the named plane with a free face, and under uniaxial stress a bar along the named direction with free sides, both by linear elasticity. Slopes are for the printed orientation under each equivalent plane or direction. The series takes at each sign the one that lowers the energy most, as if the defect could turn, and does so for the form and the saddle separately, so it gives the easiest copy of this hop, which needn't be enough for long-range travel. The barrier's slopes hold only while a strain splits the lowest form's orientations by less than kT.", "notes": ["In this host the slopes under biaxial strain or uniaxial stress may depend on the k-mesh. In three of eight repeats on a finer k-mesh in non-cubic metals, a single defect's slope under biaxial strain or uniaxial stress moved by 12 to 17%, while its volume held.", "The series changes the barrier by more than the margin at which the search met another form. No such rival was strained, so at the larger strains this needn't be the barrier to travel.", "Without strain, one such path runs only within one plane, or any equivalent one, and the search found none as low that spreads further.", "In r²SCAN the program doubted the state or energy of the lowest form (changed_orbitals).", "At a biaxial strain of +2% in PBEsol, the lowest form may have changed its form, as its spin moved.", "At some strains the program doubted the state or energy of the saddle (unfinished_search)."], "host_crystal": {"space_group": "P-6m2", "a_b_c_Å": {"PBEsol": [2.924, 2.924, 2.871], "r²SCAN": [2.936, 2.936, 2.885], "RPBE": [2.964, 2.964, 2.913]}, "volume_per_atom_Å3": {"PBEsol": 10.63, "r²SCAN": 10.77, "RPBE": 11.08}, "bulk_modulus_GPa": {"PBEsol": 359, "r²SCAN": 356, "RPBE": 319}, "elastic_constants_in_PBEsol_GPa": {"C11": 666, "C12": 216, "C13": 156, "C33": 852, "C44": 254, "C66": 225}}, "lowest_form": {"structure_in_PBEsol": {"point_group_within_0.04_Å": "m", "in_words": "One Cr has 6 N at 2.18 to 2.19 Å, and lies on a site of Ta, which in the perfect crystal has 6 neighbours at a mean 2.22 Å. A site of Ta, which in the perfect crystal has 6 neighbours at a mean 2.22 Å, is empty, with 6 N at 2.29 to 2.32 Å from its middle.", "nearest_atoms_Å": ["Cr -1.48 -0.01 0.00", "N -1.44 1.67 -1.40", "N -0.08 -0.85 -1.45", "N -1.44 1.67 1.40", "N -0.08 -0.85 1.45", "N -2.92 -0.84 -1.41", "N -2.92 -0.84 1.41", "N 1.48 1.79 -1.47", "N 1.48 1.79 1.47", "N 3.04 -0.89 -1.47", "N 3.04 -0.89 1.47"]}, "change_in_the_cell's_moment_μB": {"PBEsol": 0.0, "r²SCAN": 2.7, "RPBE": 0.2}, "guest's_moment_μB": {"PBEsol": 0.0, "r²SCAN": 2.4, "RPBE": 0.8}, "Bader_charges_and_volumes_in_PBEsol": "Cr +1.02 e and 9.9 Å³; the perfect host's N -1.57 e and 9.6 Å³; the perfect host's Ta +1.57 e and 11.6 Å³", "elastic_dipole_eV": {"PBEsol": [-10.0, -14.8, -34.2, 0.0, 0.0, 0.7], "r²SCAN": [-6.3, -4.2, -31.2, 0.0, 0.0, 0.2], "RPBE": [-7.9, -11.2, -31.4, 0.0, 0.0, 0.3]}, "relaxation_volume_Å3": {"PBEsol": -8.4, "r²SCAN": -5.8, "RPBE": -8.0}}, "saddle": {"structure_in_PBEsol": {"point_group_within_0.04_Å": "mm2", "in_words": "One Cr has 6 N at 2.17 to 2.25 Å, and lies on a site of Ta, which in the perfect crystal has 6 neighbours at a mean 2.22 Å. One Ta lies between the sites, with 2 N at 1.94 Å. A site of Ta, which in the perfect crystal has 6 neighbours at a mean 2.22 Å, is empty, with 6 N at 2.23 to 2.35 Å from its middle. A site of Ta, which in the perfect crystal has 6 neighbours at a mean 2.22 Å, is empty, with 6 N at 2.23 to 2.34 Å from its middle.", "nearest_atoms_Å": ["Cr -1.73 1.00 0.00", "Ta 0.69 -0.40 0.00", "N -0.32 0.18 -1.55", "N -0.32 0.18 1.55", "N -1.65 2.64 -1.41", "N -3.11 0.11 -1.41", "N -1.65 2.64 1.41", "N -3.11 0.11 1.41", "N 1.32 -2.37 -1.41", "N 1.32 -2.37 1.41", "N 2.71 0.04 -1.41", "N 2.71 0.04 1.41", "N -1.75 -2.46 -1.49", "N -1.75 -2.46 1.49", "N 1.25 2.74 -1.49", "N 1.25 2.74 1.49"]}, "change_in_the_cell's_moment_μB": {"PBEsol": 0.0, "r²SCAN": 1.2, "RPBE": 1.1}, "guest's_moment_μB": {"PBEsol": 0.0, "r²SCAN": 2.5, "RPBE": -0.1}, "Bader_charges_and_volumes_in_PBEsol": "Cr +0.93 e and 10.4 Å³; Ta +1.93 e and 13.0 Å³", "elastic_dipole_eV": {"PBEsol": [0.4, -9.2, -29.4, 0.0, 0.0, -8.3], "r²SCAN": [8.3, -0.3, -27.1, 0.0, 0.0, -7.4], "RPBE": [2.2, -6.5, -25.9, 0.0, 0.0, -7.5]}, "relaxation_volume_Å3": {"PBEsol": -5.2, "r²SCAN": -2.3, "RPBE": -4.6}}, "hop": {"largest_moves_between_its_ends": "Ta by (1.4, 2.4, 0.0) Å", "barrier_eV": {"PBEsol": 3.34, "r²SCAN": 3.2, "RPBE": 3.13}, "migration_dipole_eV": {"PBEsol": [12.8, 3.2, 4.8, 0.0, 0.0, -8.3], "r²SCAN": [13.5, 4.9, 4.1, 0.0, 0.0, -7.4], "RPBE": [11.7, 3.1, 5.5, 0.0, 0.0, -7.5]}, "migration_volume_Å3": {"PBEsol": 3.2, "r²SCAN": 3.5, "RPBE": 3.4}, "slopes_of_the_barrier": {"meV_per_%_of_biaxial_strain": {"(0 0 1)": {"PBEsol": -143, "r²SCAN": -170, "RPBE": -129}}, "meV_per_%_of_strain_under_uniaxial_stress": {"[1 0 0], [0 1 0]": {"PBEsol": -113, "r²SCAN": -116, "RPBE": -102}, "[1 1 0]": {"PBEsol": 74, "r²SCAN": 50, "RPBE": 66}}}, "classical_rates_with_an_assumed_prefactor_of_1e13_per_s": {"at_400_°C": {"log10_of_hops_per_s": {"PBEsol": -12.0, "r²SCAN": -11.0, "RPBE": -10.4}, "factor_at_1_GPa_of_pressure": {"PBEsol": 0.71, "r²SCAN": 0.69, "RPBE": 0.69}, "range_of_the_methods_in_decades": 1.6}}}, "agreement_of_the_methods": "Each of the defect's volumes and slopes has 3 methods. Of the 6 that aren't close to zero, they agree on every sign, and their range is a median 27% of the largest size.", "series_in_PBEsol": {"hydrostatic_pressure": {"volume_change_%": [-1.5, 0.0, 1.5], "pressure_GPa": [5.57, 0.0, -5.19], "lowest_form": {"mean_distance_from_Cr_to_its_6_nearest_N_Å": [2.17, 2.184, 2.199], "mean_distance_from_an_empty_site_of_Ta_to_its_neighbours_Å": [2.291, 2.31, 2.328]}, "saddle": {"mean_distance_from_Cr_to_its_6_nearest_N_Å": [2.181, 2.196, 2.211], "mean_distance_from_an_empty_site_of_Ta_to_its_neighbours_less_any_that_has_left_its_site_Å": [2.281, 2.298, 2.315]}, "barrier_eV": [3.448, 3.343, 3.235]}, "biaxial_strain_on_(0 0 1)": {"strain_%": [-2.0, -1.0, 0.0, 1.0, 2.0], "stress_GPa": [-17.87, -8.59, 0.0, 7.93, 15.24], "volume_change_per_unit_strain": 1.63, "lowest_form": {"mean_distance_from_Cr_to_its_6_nearest_N_Å": [2.16, 2.172, 2.184, 2.197, 2.21], "mean_distance_from_an_empty_site_of_Ta_to_its_neighbours_Å": [2.274, 2.292, 2.31, 2.328, 2.347]}, "saddle": {"mean_distance_from_Cr_to_its_6_nearest_N_Å": [2.179, 2.188, 2.196, 2.205, 2.215], "mean_distance_from_an_empty_site_of_Ta_to_its_neighbours_less_any_that_has_left_its_site_Å": [2.273, 2.285, 2.298, 2.31, 2.323]}, "barrier_eV": [3.566, 3.47, 3.343, 3.184, 2.997]}, "uniaxial_stress_along_[1 0 0]_unless_another_is_named": {"strain_%": [-1.0, 0.0, 1.0], "stress_GPa": [-6.01, 0.0, 5.63], "volume_change_per_unit_strain": 0.58, "lowest_form": {"direction": ["[0 1 0]", null, "[1 0 0]"], "mean_distance_from_Cr_to_its_6_nearest_N_Å": [2.179, 2.184, 2.188], "mean_distance_from_an_empty_site_of_Ta_to_its_neighbours_Å": [2.303, 2.31, 2.316]}, "saddle": {"direction": ["[1 1 0]", null, "[1 0 0]"], "mean_distance_from_Cr_to_its_6_nearest_N_Å": [2.191, 2.196, 2.198], "mean_distance_from_an_empty_site_of_Ta_to_its_neighbours_less_any_that_has_left_its_site_Å": [2.292, 2.298, 2.301]}, "barrier_eV": [3.287, 3.343, 3.259]}}, "run_times": ["PBEsol relaxation and search for lower states of the perfect supercell, in the DFT code (96 atoms): 102 s on 32 vCPUs (AMD EPYC).", "PBEsol relaxation and search for lower states, in the DFT code (95 atoms): 1,747 s on 32 vCPUs (AMD EPYC).", "PBEsol relaxations and searches for lower states under strain of the perfect supercell, in the DFT code, 5 runs (96 atoms): 244 to 981 s each on 32 vCPUs (AMD EPYC, Intel Xeon).", "PBEsol relaxations and searches for lower states under strain, in the DFT code, 3 runs (95 atoms): 2,929 to 9,163 s each on 32 vCPUs (AMD EPYC, Intel Xeon).", "PBEsol saddle search, in the DFT code (95 atoms): 2,508 s on 32 vCPUs (Intel Xeon).", "PBEsol saddle search and search for lower states, in the DFT code (95 atoms): 2,184 s on 32 vCPUs (AMD EPYC).", "PBEsol saddle searches and searches for lower states under strain, in the DFT code, 3 runs (95 atoms): 4,049 to 12,613 s each on 32 vCPUs (AMD EPYC, Intel Xeon).", "PBEsol saddle searches and searches for lower states under strain, in the DFT code, in which at least one calculation stopped for want of memory (95 atoms): 5,084 s on 32 vCPUs (Intel Xeon).", "r²SCAN relaxation and search for lower states of the perfect supercell, in the DFT code (96 atoms): 177 s on 32 vCPUs (AMD EPYC).", "r²SCAN relaxation and search for lower states, in the DFT code (95 atoms): 4,426 s on 32 vCPUs (AMD EPYC 9755).", "r²SCAN saddle search and search for lower states, in the DFT code (95 atoms): 1,389 s on 32 vCPUs (AMD EPYC 9755).", "RPBE relaxation and search for lower states of the perfect supercell, in the DFT code (96 atoms): 99 s on 32 vCPUs (AMD EPYC).", "RPBE relaxation and search for lower states, in the DFT code (95 atoms): 2,283 s on 32 vCPUs (AMD EPYC 9755).", "RPBE saddle search and search for lower states, in the DFT code (95 atoms): 1,401 s on 32 vCPUs (AMD EPYC 9755)."]}